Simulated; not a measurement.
{"material": "amorphous SiO₂/largely crystalline HfO₂ with an oxide layer of 75% Mg and 25% Ge", "family": "dipole layers between amorphous silica and largely crystalline hafnia", "design": {"dopant": "Ge", "codopant": "Mg", "share": 75}, "added_cations_1e14_per_cm2": {"Ge": 1.81, "Mg": 5.44}, "method": "Learned potentials made this structure. NEP89 quenched the two films, and PET-MAD relaxed them, and then, with every mass set to 25 u, melted the middle of the stack at 5000 K, held it at 3200 K for 4.5 ps, cooled it to 1400 K in 9 ps and then to 100 K, and relaxed it. r²SCAN at 500 eV (PAW, Γ point, dipole correction) then relaxed it for up to 12 steps, towards 0.12 eV/Å. Atoms tagged 0 stayed where the potentials put them, and those tagged 2 moved as one body. The undoped stacks' and crystalline oxides' values were calculated beforehand in the DFT code, with the same PAW files. A threshold shift is the vacuum step of a blank, which is the same stack with a layer of HfO₂, less this stack's.", "check_against_measurements": "This method missed its check: for six elements, differences between mean shifts were 0.32 V off, where 0.25 was allowed and predicting no change gives 0.44. That supports a large change's direction, and not its size. The other quantities are unchecked. No measured shift was compared for Ge.", "limits": "There is no silicon channel, gate metal or fixed charge, and the layer was put at the interface by hand. The potentials have no explicit long-range electrostatics. PET-MAD's energies favour large dipoles more than r²SCAN's do, so it probably exaggerates differences between layers. The slab's free faces can set its gap. The melt's height is fixed by an assumed volume for each oxide, which the added thickness mostly repeats.", "note": "This is one small glass. Its step scatters from glass to glass by 0.6 to 1.2 V, depending on the layer, so only the mean of many is a prediction. A state's shares are as the DFT code divides it among the atoms, and another division would give other shares.", "zero_of_the_shifts": "The blank only adds HfO₂ to HfO₂, which should shift nothing, yet its vacuum step lies 0.26 ± 0.05 V from that of the stack with no layer, for an unknown cause. So the zero of these shifts is unsure by about that much, and those from the blank were mostly more negative than the measured ones.", "threshold_shift_of_all_cells_V": {"mean": -0.305, "standard_error": 0.086, "cells": 127, "mean_from_the_stack_with_no_layer": -0.042}, "r2SCAN": {"vacuum_step_hafnia_less_silica_eV": -1.479, "slab_gap_eV": 4.349, "highest_filled_state_shares": {"Si": 0.03, "O": 0.94, "Hf": 0.01, "Mg": 0.02, "Ge": 0.0}, "lowest_empty_state_shares": {"Si": 0.01, "O": 0.44, "Hf": 0.53, "Mg": 0.01, "Ge": 0.01}, "threshold_shift_V": -0.047, "largest_force_left_eV_per_angstrom": 0.068, "dopants": {"Ge": {"effective_coordination_number": 3.93, "oxygen_bond_angstrom": 1.753, "share_of_its_oxygens_on_Si": 0.5, "share_of_its_oxygens_on_Hf": 0.25}, "Mg": {"effective_coordination_number": 3.72, "oxygen_bond_angstrom": 1.994, "share_of_its_oxygens_on_Si": 0.65, "share_of_its_oxygens_on_Hf": 0.29}}, "Si_O_Si_bridges": 42, "oxygens_on_one_Si": 12, "O_O_bonds": 0}, "structure_from_the_learned_potentials": {"cell_angstrom": [10.5, 10.5, 29.0], "elements": "Si Si O O Si O Si O Si Si O O O O O O Si O O Si O O Si O O O O O Si O O O O Si O O Si Si O O Si O Si Si O O Si Si O O O O O O Si O O O O O O O Si O O Si O Si Si O O Si O O O Hf Hf O Hf Hf O Hf Hf O O O O O O Hf O O O O O O O O O Hf Hf O O O Hf Hf O O O Hf O O O O Hf O Hf O O Hf Hf O Hf Hf Hf Hf O O O O O Hf O Hf O O O O O Hf O O O Hf Mg Ge O Mg O O Ge Mg O Mg O Mg O O Mg O O O", "tags": "101011110001111000100001101100000001100111100011101010011100011000010001112212221112122122111221222121121112122221211122121121211122221121211122111111111111111111", "positions_angstrom": [[7.639, 4.617, 12.856], [3.743, 7.962, 6.49], [0.328, 5.656, 12.212], [6.683, 7.696, 8.385], [9.967, 4.936, 10.957], [1.264, 7.851, 9.836], [5.842, 9.363, 14.193], [2.716, 5.639, 9.588], [7.82, 4.75, 7.543], [2.595, 2.684, 7.819], [5.491, 1.182, 6.656], [0.832, 2.002, 13.571], [6.038, 4.776, 12.692], [8.379, 10.481, 17.488], [6.034, 9.53, 10.484], [7.615, 5.301, 9.061], [2.109, 6.927, 8.799], [10.08, 1.79, 8.655], [6.362, 6.909, 10.791], [6.416, 6.373, 9.269], [4.412, 10.348, 8.618], [3.906, 3.559, 8.138], [4.159, 0.345, 7.082], [7.216, 9.776, 15.03], [6.507, 8.531, 12.85], [9.396, 4.462, 7.379], [4.416, 2.681, 13.021], [4.648, 1.11, 11.019], [6.806, 7.455, 6.773], [1.114, 6.364, 7.667], [6.284, 1.548, 9.152], [2.072, 2.208, 9.255], [2.573, 7.153, 5.637], [4.028, 4.717, 9.259], [5.128, 5.672, 8.606], [0.201, 3.571, 10.514], [10.092, 7.681, 9.84], [6.64, 1.864, 7.587], [7.368, 5.939, 6.517], [3.355, 5.012, 13.111], [0.99, 8.672, 14.329], [8.474, 4.558, 11.448], [1.188, 0.793, 12.582], [9.496, 8.738, 6.845], [3.752, 9.564, 6.19], [1.523, 3.654, 7.146], [4.287, 1.131, 12.579], [0.582, 2.129, 9.889], [4.429, 4.169, 10.74], [0.493, 5.216, 5.45], [8.304, 6.076, 13.471], [6.892, 3.44, 7.31], [1.302, 9.401, 15.759], [9.544, 8.254, 8.406], [1.056, 6.641, 6.075], [9.989, 6.039, 9.804], [9.375, 8.259, 11.119], [0.607, 1.014, 11.076], [3.296, 7.754, 8.054], [2.926, 1.389, 6.928], [8.011, 1.134, 7.19], [5.22, 0.21, 13.52], [4.546, 4.179, 12.385], [10.473, 7.84, 5.892], [5.292, 7.533, 6.157], [9.605, 1.288, 7.161], [10.063, 10.273, 6.78], [5.377, 0.355, 9.818], [0.107, 3.94, 6.442], [7.954, 8.522, 6.303], [10.096, 2.412, 6.053], [5.63, 8.245, 11.416], [5.879, 0.494, 18.084], [8.433, 9.299, 19.714], [1.88, 4.048, 21.733], [8.6, 0.547, 23.115], [6.905, 2.492, 18.064], [4.599, 7.552, 21.54], [3.353, 0.549, 23.125], [6.014, 2.298, 22.015], [9.51, 1.125, 15.189], [1.752, 9.319, 18.052], [1.69, 2.193, 17.99], [9.851, 4.051, 21.529], [3.256, 2.531, 19.238], [9.85, 0.55, 21.533], [4.649, 2.302, 23.491], [8.219, 7.476, 17.9], [4.599, 0.553, 21.537], [0.767, 5.799, 22.015], [5.739, 7.499, 17.944], [0.165, 4.681, 14.775], [8.479, 2.17, 19.323], [9.848, 7.55, 21.53], [1.88, 7.551, 21.735], [10.093, 7.723, 14.173], [9.898, 2.302, 23.489], [7.458, 9.3, 23.539], [7.457, 5.795, 23.544], [6.989, 9.172, 18.299], [6.014, 9.299, 22.017], [1.866, 2.485, 16.057], [5.693, 4.172, 17.916], [2.207, 2.299, 23.55], [9.652, 7.519, 19.419], [9.617, 0.493, 19.359], [3.238, 5.708, 19.242], [2.208, 9.3, 23.549], [0.504, 9.309, 19.782], [3.352, 7.549, 23.127], [7.129, 0.549, 21.723], [4.599, 4.056, 21.539], [1.879, 0.549, 21.737], [3.192, 9.275, 19.613], [0.767, 2.299, 22.018], [5.714, 2.356, 19.874], [7.089, 5.827, 18.366], [5.741, 5.83, 19.929], [9.899, 9.295, 23.489], [8.603, 7.545, 23.116], [9.708, 4.052, 19.384], [7.456, 2.296, 23.538], [4.353, 0.545, 19.361], [4.306, 7.576, 19.354], [0.766, 9.298, 22.018], [1.723, 5.933, 17.898], [7.13, 4.049, 21.725], [4.877, 8.458, 15.03], [0.458, 2.251, 19.843], [2.971, 0.481, 17.835], [7.126, 7.547, 21.731], [3.352, 4.049, 23.126], [9.898, 5.796, 23.486], [8.602, 4.046, 23.114], [0.485, 5.832, 19.852], [0.444, 0.573, 17.801], [4.649, 5.8, 23.501], [3.03, 7.743, 17.616], [2.206, 5.8, 23.546], [4.468, 4.09, 19.505], [0.486, 7.546, 17.862], [8.484, 5.791, 19.796], [4.651, 9.302, 23.495], [6.012, 5.797, 22.022], [9.752, 2.881, 14.354], [10.077, 5.958, 13.803], [4.11, 7.953, 11.675], [8.454, 8.037, 12.743], [5.693, 9.23, 19.895], [2.153, 7.616, 14.01], [8.025, 0.626, 15.851], [2.144, 4.131, 14.885], [2.592, 5.566, 16.171], [0.918, 0.861, 15.402], [0.648, 9.886, 13.273], [2.8, 6.766, 12.379], [7.039, 2.007, 16.168], [8.075, 3.438, 13.781], [3.426, 7.351, 15.615], [8.241, 4.187, 17.879], [2.784, 0.58, 12.664], [0.73, 4.095, 17.991]]}, "structure_after_r2SCAN": {"cell_angstrom": [10.5, 10.5, 29.0], "elements": "Si Si O O Si O Si O Si Si O O O O O O Si O O Si O O Si O O O O O Si O O O O Si O O Si Si O O Si O Si Si O O Si Si O O O O O O Si O O O O O O O Si O O Si O Si Si O O Si O O O Hf Hf O Hf Hf O Hf Hf O O O O O O Hf O O O O O O O O O Hf Hf O O O Hf Hf O O O Hf O O O O Hf O Hf O O Hf Hf O Hf Hf Hf Hf O O O O O Hf O Hf O O O O O Hf O O O Hf Mg Ge O Mg O O Ge Mg O Mg O Mg O O Mg O O O", "tags": "101011110001111000100001101100000001100111100011101010011100011000010001112212221112122122111221222121121112122221211122121121211122221121211122111111111111111111", "positions_angstrom": [[7.585, 4.659, 12.815], [3.743, 7.962, 6.49], [0.283, 5.674, 12.175], [6.683, 7.696, 8.385], [9.934, 4.94, 10.928], [1.26, 7.828, 9.856], [5.76, 9.369, 14.102], [2.718, 5.642, 9.594], [7.82, 4.75, 7.543], [2.595, 2.684, 7.819], [5.491, 1.182, 6.656], [0.755, 2.023, 13.449], [5.98, 4.811, 12.68], [8.181, 10.594, 17.304], [6.032, 9.548, 10.468], [7.615, 5.301, 9.061], [2.109, 6.927, 8.799], [10.08, 1.79, 8.655], [6.351, 6.91, 10.785], [6.416, 6.373, 9.269], [4.412, 10.348, 8.618], [3.906, 3.559, 8.138], [4.159, 0.345, 7.082], [7.126, 9.757, 14.956], [6.442, 8.539, 12.795], [9.396, 4.462, 7.379], [4.341, 2.712, 13.001], [4.601, 1.126, 10.991], [6.806, 7.455, 6.773], [1.114, 6.364, 7.667], [6.284, 1.548, 9.152], [2.072, 2.208, 9.255], [2.573, 7.153, 5.637], [4.028, 4.717, 9.259], [5.128, 5.672, 8.606], [0.185, 3.574, 10.51], [10.083, 7.668, 9.83], [6.64, 1.864, 7.587], [7.368, 5.939, 6.517], [3.291, 5.057, 13.023], [0.909, 8.7, 14.194], [8.436, 4.58, 11.417], [1.143, 0.801, 12.5], [9.496, 8.738, 6.845], [3.752, 9.564, 6.19], [1.523, 3.654, 7.146], [4.229, 1.163, 12.546], [0.577, 2.143, 9.868], [4.429, 4.147, 10.72], [0.493, 5.216, 5.45], [8.228, 6.128, 13.416], [6.892, 3.44, 7.31], [1.196, 9.454, 15.607], [9.544, 8.254, 8.406], [1.056, 6.641, 6.075], [9.98, 6.029, 9.766], [9.354, 8.236, 11.104], [0.587, 0.986, 10.996], [3.296, 7.754, 8.054], [2.926, 1.389, 6.928], [8.011, 1.134, 7.19], [5.185, 0.248, 13.465], [4.5, 4.205, 12.358], [10.473, 7.84, 5.892], [5.292, 7.533, 6.157], [9.605, 1.288, 7.161], [10.063, 10.273, 6.78], [5.365, 0.369, 9.814], [0.107, 3.94, 6.442], [7.954, 8.522, 6.303], [10.096, 2.412, 6.053], [5.591, 8.25, 11.36], [5.643, 0.572, 17.8], [8.164, 9.364, 19.46], [1.602, 4.124, 21.459], [8.322, 0.623, 22.841], [6.672, 2.579, 17.789], [4.32, 7.629, 21.265], [3.075, 0.626, 22.85], [5.736, 2.375, 21.74], [9.386, 1.149, 14.994], [1.526, 9.388, 17.832], [1.454, 2.273, 17.795], [9.572, 4.128, 21.254], [3.024, 2.609, 19.005], [9.571, 0.626, 21.258], [4.371, 2.379, 23.217], [7.98, 7.561, 17.617], [4.321, 0.629, 21.262], [0.488, 5.876, 21.74], [5.49, 7.572, 17.685], [0.09, 4.741, 14.718], [8.232, 2.264, 19.058], [9.57, 7.627, 21.255], [1.601, 7.628, 21.46], [10.012, 7.764, 14.107], [9.619, 2.378, 23.215], [7.179, 9.376, 23.264], [7.178, 5.871, 23.269], [6.748, 9.25, 18.027], [5.736, 9.376, 21.742], [1.679, 2.572, 15.88], [5.446, 4.24, 17.626], [1.928, 2.376, 23.276], [9.394, 7.6, 19.139], [9.363, 0.565, 19.093], [2.983, 5.775, 19.018], [1.929, 9.376, 23.275], [0.236, 9.386, 19.521], [3.073, 7.626, 22.852], [6.85, 0.625, 21.449], [4.321, 4.133, 21.265], [1.601, 0.626, 21.462], [2.947, 9.355, 19.379], [0.488, 2.375, 21.744], [5.478, 2.435, 19.595], [6.845, 5.909, 18.072], [5.499, 5.896, 19.65], [9.62, 9.372, 23.215], [8.324, 7.622, 22.841], [9.444, 4.132, 19.109], [7.177, 2.373, 23.264], [4.124, 0.622, 19.088], [4.064, 7.649, 19.099], [0.487, 9.375, 21.743], [1.484, 5.997, 17.665], [6.851, 4.126, 21.45], [4.782, 8.465, 14.917], [0.196, 2.329, 19.585], [2.74, 0.558, 17.595], [6.847, 7.624, 21.457], [3.073, 4.125, 22.851], [9.62, 5.873, 23.212], [8.324, 4.123, 22.84], [0.224, 5.915, 19.586], [0.227, 0.649, 17.546], [4.37, 5.876, 23.226], [2.798, 7.807, 17.404], [1.928, 5.876, 23.271], [4.232, 4.175, 19.227], [0.251, 7.615, 17.604], [8.222, 5.87, 19.51], [4.372, 9.378, 23.221], [5.734, 5.873, 21.748], [9.722, 2.94, 14.27], [9.997, 6.004, 13.741], [4.068, 7.955, 11.581], [8.391, 8.088, 12.709], [5.44, 9.312, 19.611], [2.072, 7.649, 13.869], [7.887, 0.702, 15.646], [2.08, 4.18, 14.722], [2.494, 5.59, 16.024], [0.793, 0.894, 15.275], [0.564, 9.896, 13.138], [2.698, 6.787, 12.222], [6.861, 2.058, 15.906], [8.032, 3.496, 13.748], [3.334, 7.355, 15.474], [8.008, 4.268, 17.591], [2.735, 0.59, 12.646], [0.486, 4.171, 17.754]]}, "run_times": ["melt and quench of 2 cells with the learned potential PET-MAD, 64 runs (162 atoms): 1,965 to 5,062 s each on 4 vCPUs (AMD EPYC, Intel Xeon).", "r²SCAN relaxation, 128 runs (162 atoms): 95 to 1,274 s each on 16 vCPUs (AMD EPYC, Intel Xeon).", "HSE06 single point, 3 runs (162 atoms): 422 to 584 s each on 16 vCPUs (AMD EPYC)."]}